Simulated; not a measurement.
{"formula": "AgReO4", "space_group": "I4_1/a", "property": "orbital make-up of the electronic states", "method": {"name": "r²SCAN, with Löwdin's projections of the states", "program": "our DFT code", "known_error": "In our tests on 61 crystals, our DFT code and VASP agreed within 0.05 eV on a centre and 1 point on a share nine times in ten, but another choice of orbitals often changes a share by 10 to 60% of itself, and typically moves a centre by 0.1 eV, or by 0.3 for an early metal's d and 0.7 for a metal's p."}, "notes": ["Our DFT code projects the states on free atoms' orbitals, made orthogonal by Löwdin's method, and our own script averages over energy, so counts and shares are approximate.", "A shell's centre is the mean energy of the middle 80% of its filled states, over all its element's atoms, and its marks are the means around their 10% and 90% points. Its count includes its share of the bonds, so a formally empty shell has one too.", "What a shell has below the lowest energy that is counted, as in the 2s bands of N, O and F, is left out, so its count can be short.", "Energies are from the valence-band top, and states are counted down to −12 eV. A shell may have gaps between its marks, so its centre is a mean and needn't be a level. Weight in a distant band can pull a mark far out, and the centre too.", "The shares of the highest filled and the lowest empty state are means over any states that are degenerate with them. Those within 0.3 eV can differ, since a flatter band nearby can outweigh that state.", "The rest of the states lies in shells that aren't named, such as most elements' outer s, or in no orbital, as between the atoms. Most metals' empty p shells aren't projected on, so their neighbours' counts and shares take in part of that weight.", "These states are calculated without spin–orbit coupling, which would split Re 5d.", "The remaining notes are on the crystal's structure and ground state.", "r²SCAN puts Cu's and Ag's filled d levels too high, so such a compound's gap is typically 0.8 to 1.5 eV too narrow, and can close."], "values": {"filled_shells": {"Ag 4d": {"electrons_per_atom": 9.9, "centre_eV": -0.79, "lower_mark_eV": -2.6, "upper_mark_eV": -0.2}, "Re 5d": {"electrons_per_atom": 3.9, "centre_eV": -5.46, "lower_mark_eV": -6.2, "upper_mark_eV": -3.7}, "O 2p": {"electrons_per_atom": 4.7, "centre_eV": -3.38, "lower_mark_eV": -5.8, "upper_mark_eV": -1.2}}, "shares_within_0.3_eV_of_the_valence_band_top_percent": {"Ag 4d": 69, "O 2p": 29, "Re 5d": 1, "the rest": 1}, "shares_within_0.3_eV_of_the_conduction_band_bottom_percent": {"Re 5d": 47, "O 2p": 31, "Ag 4d": 1, "the rest": 21}, "shares_of_the_highest_filled_state_percent": {"Ag 4d": 66, "O 2p": 33, "the rest": 1}, "shares_of_the_lowest_empty_state_percent": {"Re 5d": 47, "O 2p": 27, "Ag 4d": 1, "the rest": 25}}, "structure": {"origin_choice": 2, "cell": {"a": 5.366, "c": 11.583}, "sites": [["Ag", "4a", 0, 0.25, 0.125], ["Re", "4b", 0, 0.25, 0.625], ["O", "16f", 0.1361, 0.02, 0.7097]], "relaxed_in": "r²SCAN", "starting_structure": "a measured one from the Crystallography Open Database"}, "ground_state": {"method": "r²SCAN", "program": "our DFT code", "energy_above_hull_meV_per_atom": 0, "magnetic_order": "none"}, "run_times": {"this_property": ["Our DFT code, r²SCAN single point with density of states (12 atoms, 5×5×5 k-mesh, 12×12×12 k-mesh for the density of states): 10 s on 16 vCPUs (AMD EPYC)."]}}